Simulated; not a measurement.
{"formula": "Ba4Zr3TiO12", "space_group": "P4/mmm", "property": "core-level binding energy in X-ray photoemission", "of": {"line": "O 1s"}, "method": {"name": "HSE06 without the valence electrons' spin–orbit coupling, with a core electron taken out of one atom in a supercell of 80 atoms, and the valence electrons relaxed (ΔSCF)", "program": "dft", "known_error": "In our tests without moments, this calculation in HSE06 missed 25 measured lines of B to Ti by 0.45 eV on average, mostly on the low side."}, "notes": ["The hole leaves the supercell charged. The DFT code adds 0.33 eV for its periodic images, with the electrons' permittivity of 4.8 that it gives in r²SCAN.", "Counted from the valence band's top, an energy tells as much of that top as of the atom's charge, and a spectrum that is counted from the Fermi level would lie higher.", "The sites of O are numbered as the structure lists them, and a value without a site is the mean over its atoms.", "The energies are the calculation's own, with no measured line to set their scale. In the supercell, the DFT code's search for a lower state of the electrons was off. Satellites, vibrations and surfaces are left out.", "The remaining notes are on the crystal's structure and ground state.", "The gap in r²SCAN is typically 20 to 30% too narrow, by our tests."], "structure": {"cell": {"a": 4.165, "c": 16.566}, "sites": [["Ba", "2g", 0, 0, 0.1278], ["Ba", "2g", 0, 0, 0.3831], ["Zr", "1c", 0.5, 0.5, 0], ["Zr", "2h", 0.5, 0.5, 0.2546], ["Ti", "1d", 0.5, 0.5, 0.5], ["O", "2e", 0, 0.5, 0.5], ["O", "2f", 0, 0.5, 0], ["O", "2h", 0.5, 0.5, 0.1276], ["O", "2h", 0.5, 0.5, 0.3836], ["O", "4i", 0, 0.5, 0.2544]], "relaxed_in": "r²SCAN", "starting_structure": "a calculated one from the Materials Project"}, "values": {"binding_energy_from_the_valence_band_top_eV": 526.18, "binding_energy_from_the_valence_band_top_by_site_eV": {"O1": 526.01, "O2": 526.24, "O3": 526.24, "O4": 526.23, "O5": 526.19}, "counted_from": "the valence band's top"}, "ground_state": {"method": "r²SCAN", "program": "dft", "energy_above_hull_meV_per_atom": 12, "magnetic_order": "none"}, "notes_on_the_results": {"notes": ["The same calculation in plain r²SCAN gives a mean of 527.55 eV. Part of that difference is the core's own, and alike in all of the element's crystals."]}, "run_times": {"this_property": ["HSE06 single point (20 atoms, 16 k-points): 12 s on 16 vCPUs (AMD EPYC).", "r²SCAN DFPT permittivity and Born charges with their ground state (20 atoms, 64 k-points, further k-points of its own for the field's response): 25 s on 16 vCPUs (AMD EPYC).", "pydefect, image-charge correction: 1 s on 4 vCPUs (Intel Xeon).", "HSE06 ΔSCF core-level binding energy from a ground state and a spin-polarised core-hole run, 5 runs (80 atoms, 4 k-points): 13 to 28 min each on 32 vCPUs (AMD EPYC), summing to 1.7 h.", "r²SCAN single point (20 atoms, 16 k-points): 8 s on 4 vCPUs (AMD EPYC).", "r²SCAN ΔSCF core-level binding energy from a ground state and a spin-polarised core-hole run, 5 runs (80 atoms, 4 k-points): 60 to 82 s each on 16 vCPUs (AMD EPYC), summing to 5.5 min.", "Together these used 57 vCPU-hours."]}}